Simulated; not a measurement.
{"material": "AgMg(110) on YB₂(10−11) (aluminium diboride structure)", "family": "metal films on borides", "design": {"metal": "AgMg(110)", "substrate": "YB2(10-11)"}, "interface": "AgMg(110) on YB₂(10−11) (aluminium diboride structure)", "metal_structure": "caesium chloride", "model": "A clean film on a clean face, at 0 K. It is strained to a common cell with at least six of its atoms to a layer, and never to a smaller one or a multiple of that, even where the two lattices match, so it usually meets the face at many different sites. The work of adhesion is the work to part them, or twice the metal's surface energy if that is less. The contact angle follows from it by the Young–Dupré equation.", "method": "r²SCAN+rVV10 with PAW at 450 eV, in the DFT code. The learned potential PET-MAD searched for the face's reconstruction and the film's placing, and DFT relaxed the lowest that it found, with the ceramic's lower half held and the film's outer layers rigid. There is no dipole correction. Each material's crystal and surface energy, and an insulator's band edges, were calculated once beforehand, and aren't among this design's timed runs.", "check_against_measurements": {"summary": "The work of adhesion was compared with published wetting, mostly read at second hand (Samsonov 1973, Passerone 2006 and 2007, and others). Nearly all is of liquid drops, whose works were divided by 0.78, the median ratio of the liquids' measured tensions to the calculated surface energies. On 18 pairs, changes were 1.21 J/m² off, against 1.36 for predicting none. All 18 were calculated to wet fully, though 13 were measured at over 90°, perhaps on oxidised faces. Each value is then twice the metal's surface energy, whatever the substrate. With one disputed pair, Cu on TiB₂, the method is no better than predicting no change. The height is unchecked. Those pairs are all on TiB₂, ZrB₂ and HfB₂, so the other borides are unchecked, as are films of Sb, Bi and compounds.", "properties": {"work of adhesion": {"bar": "missed, with an error in a change of 1.21 J/m² where at most 0.45 was allowed, and 55% of signs right where 80% were needed", "least_change_taken_as_resolved": "1.3 J/m²"}}}, "warnings": ["The film is perfectly ordered, and none of its elements is let gather at a face. Its contact angle is only formal."], "work_of_adhesion_J_per_m2": 1.81, "work_to_part_J_per_m2": 1.81, "work_to_part_before_sides_relax_J_per_m2": 2.28, "work_to_part_by_PET_MAD_J_per_m2": 1.8, "given_back_as_sides_relax_J_per_m2": {"film": 0.35, "ceramic": 0.11}, "contact_angle_degrees": 49, "metal_surface_energy_J_per_m2": 1.09, "ceramic_surface_energy_mean_of_both_faces_J_per_m2": 2.04, "first_layer_above_highest_ceramic_atom_angstrom": 2.26, "first_layer_to_nearest_ceramic_atom": {"Ag–B": {"least_angstrom": 2.37, "mean_angstrom": 2.87, "film_atoms": 6, "film_atoms_near_the_least": 4, "near_means_within_angstrom": 0.35}, "Ag–Y": {"least_angstrom": 2.94, "mean_angstrom": 3.08, "film_atoms": 6, "film_atoms_near_the_least": 6, "near_means_within_angstrom": 0.35}, "Mg–B": {"least_angstrom": 2.41, "mean_angstrom": 2.74, "film_atoms": 6, "film_atoms_near_the_least": 4, "near_means_within_angstrom": 0.35}, "Mg–Y": {"least_angstrom": 3.06, "mean_angstrom": 3.17, "film_atoms": 6, "film_atoms_near_the_least": 6, "near_means_within_angstrom": 0.35}}, "in_the_top_angstrom_of_a_cell_of_the_bare_face": "1 Y and 2 B", "area_angstrom2": 94.8, "film_principal_strains": [0.0319, 0.0021], "angle_as_laid_between_film_shortest_in_plane_bond_and_face_shortest_repeat_degrees": 16.2, "k_mesh": [3, 3, 1], "crystals": ["YB₂ is indexed in P6/mmm, with a = 3.294 Å, c = 3.857 Å, as DFT relaxed it. It started from the Crystallography Open Database's entry 1510853, which PET-MAD relaxed first.", "AgMg is indexed in Pm-3m, with a = 3.288 Å, as DFT relaxed it. It started from the Crystallography Open Database's entry 1509456, which PET-MAD relaxed first."], "structure_relaxed_by_PET_MAD": {"cell_angstrom": [[-3.21, -9.348, 0.0], [8.005, -6.232, 0.0], [0.0, 0.0, 27.533]], "elements": ["B", "B", "B", "B", "B", "B", "Y", "Y", "Y", "Y", "Y", "Y", "B", "B", "B", "B", "B", "B", "B", "B", "B", "B", "B", "B", "Y", "Y", "Y", "Y", "Y", "Y", "B", "B", "B", "B", "B", "B", "B", "B", "B", "B", "B", "B", "Y", "Y", "Y", "Y", "Y", "Y", "B", "B", "B", "B", "B", "B", "B", "B", "B", "B", "B", "B", "Y", "Y", "Y", "Y", "Y", "Y", "B", "B", "B", "B", "B", "B", "Mg", "Mg", "Mg", "Mg", "Mg", "Mg", "Ag", "Ag", "Ag", "Ag", "Ag", "Ag", "Mg", "Mg", "Mg", "Mg", "Mg", "Mg", "Ag", "Ag", "Ag", "Ag", "Ag", "Ag", "Mg", "Mg", "Mg", "Mg", "Mg", "Mg", "Ag", "Ag", "Ag", "Ag", "Ag", "Ag", "Mg", "Mg", "Mg", "Mg", "Mg", "Mg", "Ag", "Ag", "Ag", "Ag", "Ag", "Ag"], "positions_angstrom": [[-1.496, -6.454, 5.525], [-0.427, -3.338, 5.525], [2.506, -9.57, 5.525], [-2.566, -9.57, 5.525], [3.576, -6.454, 5.525], [1.436, -12.686, 5.525], [1.037, -7.324, 5.5], [2.107, -4.208, 5.5], [5.04, -10.44, 5.5], [-0.033, -10.44, 5.5], [6.11, -7.324, 5.5], [3.97, -13.556, 5.5], [-1.508, -8.192, 6.014], [-0.438, -5.076, 6.014], [2.495, -11.308, 6.014], [0.632, -1.96, 6.014], [3.565, -8.192, 6.014], [4.635, -5.076, 6.014], [-0.342, -8.592, 7.512], [0.728, -5.476, 7.512], [3.66, -11.708, 7.512], [1.797, -2.36, 7.512], [4.73, -8.592, 7.512], [5.8, -5.476, 7.512], [-1.88, -6.322, 7.958], [-0.81, -3.206, 7.958], [2.122, -9.438, 7.958], [-2.95, -9.438, 7.958], [3.192, -6.322, 7.958], [1.053, -12.554, 7.958], [0.673, -7.198, 8.277], [1.743, -4.082, 8.277], [4.676, -10.314, 8.277], [-0.397, -10.314, 8.277], [5.746, -7.198, 8.277], [3.606, -13.43, 8.277], [1.743, -7.569, 9.867], [2.817, -4.449, 9.866], [5.74, -10.68, 9.857], [0.68, -10.686, 9.889], [6.818, -7.564, 9.857], [4.674, -13.794, 9.872], [-0.773, -8.437, 10.213], [0.293, -5.328, 10.186], [3.219, -11.566, 10.22], [1.376, -2.208, 10.157], [4.296, -8.45, 10.182], [5.37, -5.329, 10.208], [1.723, -9.315, 10.631], [2.795, -6.188, 10.61], [5.726, -12.412, 10.617], [3.867, -3.075, 10.637], [6.805, -9.301, 10.594], [7.871, -6.179, 10.609], [-1.194, -6.53, 12.129], [-0.087, -3.438, 12.062], [2.814, -9.687, 12.133], [-2.232, -9.688, 12.089], [3.914, -6.586, 12.072], [1.733, -12.806, 12.164], [1.396, -7.407, 12.559], [2.427, -4.33, 12.561], [5.382, -10.542, 12.548], [0.279, -10.54, 12.664], [6.492, -7.492, 12.57], [4.308, -13.699, 12.6], [-1.205, -8.25, 12.721], [-0.14, -5.144, 12.716], [2.796, -11.431, 12.782], [0.97, -2.071, 12.613], [3.859, -8.286, 12.664], [4.938, -5.242, 12.741], [-0.082, -18.862, 14.665], [3.234, -15.463, 15.308], [3.38, -21.803, 14.715], [5.86, -18.022, 14.967], [5.457, -23.666, 15.484], [9.4, -19.459, 14.758], [3.881, -12.036, 15.064], [2.9, -18.578, 15.285], [6.036, -15.263, 14.836], [5.886, -20.895, 15.092], [8.684, -16.992, 15.582], [0.548, -16.045, 14.586], [2.221, -11.88, 17.475], [1.681, -17.449, 17.392], [4.797, -13.827, 17.295], [4.552, -19.601, 17.368], [7.217, -15.976, 17.525], [7.185, -21.776, 17.348], [1.767, -20.294, 17.399], [4.54, -16.774, 17.321], [4.307, -22.347, 17.504], [7.382, -18.971, 17.204], [6.992, -24.668, 17.506], [1.865, -14.64, 17.474], [0.322, -19.35, 19.708], [3.26, -15.715, 19.708], [2.99, -21.427, 19.708], [5.929, -17.792, 19.708], [5.658, -23.505, 19.708], [8.597, -19.869, 19.708], [3.396, -12.859, 19.708], [3.125, -18.571, 19.708], [6.064, -14.936, 19.708], [5.794, -20.648, 19.708], [8.733, -17.013, 19.708], [0.457, -16.494, 19.708], [2.062, -11.82, 22.033], [1.791, -17.532, 22.033], [4.73, -13.897, 22.033], [4.46, -19.61, 22.033], [7.398, -15.975, 22.033], [7.128, -21.687, 22.033], [1.656, -20.389, 22.033], [4.595, -16.754, 22.033], [4.324, -22.466, 22.033], [7.263, -18.831, 22.033], [6.993, -24.543, 22.033], [1.926, -14.676, 22.033]]}, "structure_relaxed_by_DFT": {"cell_angstrom": [[-3.21, -9.348, 0.0], [8.005, -6.232, 0.0], [0.0, 0.0, 27.533]], "elements": ["B", "B", "B", "B", "B", "B", "Y", "Y", "Y", "Y", "Y", "Y", "B", "B", "B", "B", "B", "B", "B", "B", "B", "B", "B", "B", "Y", "Y", "Y", "Y", "Y", "Y", "B", "B", "B", "B", "B", "B", "B", "B", "B", "B", "B", "B", "Y", "Y", "Y", "Y", "Y", "Y", "B", "B", "B", "B", "B", "B", "B", "B", "B", "B", "B", "B", "Y", "Y", "Y", "Y", "Y", "Y", "B", "B", "B", "B", "B", "B", "Mg", "Mg", "Mg", "Mg", "Mg", "Mg", "Ag", "Ag", "Ag", "Ag", "Ag", "Ag", "Mg", "Mg", "Mg", "Mg", "Mg", "Mg", "Ag", "Ag", "Ag", "Ag", "Ag", "Ag", "Mg", "Mg", "Mg", "Mg", "Mg", "Mg", "Ag", "Ag", "Ag", "Ag", "Ag", "Ag", "Mg", "Mg", "Mg", "Mg", "Mg", "Mg", "Ag", "Ag", "Ag", "Ag", "Ag", "Ag"], "positions_angstrom": [[-1.496, -6.454, 5.525], [-0.427, -3.338, 5.525], [2.506, -9.57, 5.525], [-2.566, -9.57, 5.525], [3.576, -6.454, 5.525], [1.436, -12.686, 5.525], [1.037, -7.324, 5.5], [2.107, -4.208, 5.5], [5.04, -10.44, 5.5], [-0.033, -10.44, 5.5], [6.11, -7.324, 5.5], [3.97, -13.556, 5.5], [-1.508, -8.192, 6.014], [-0.438, -5.076, 6.014], [2.495, -11.308, 6.014], [0.632, -1.96, 6.014], [3.565, -8.192, 6.014], [4.635, -5.076, 6.014], [-0.342, -8.592, 7.512], [0.728, -5.476, 7.512], [3.66, -11.708, 7.512], [1.797, -2.36, 7.512], [4.73, -8.592, 7.512], [5.8, -5.476, 7.512], [-1.88, -6.322, 7.958], [-0.81, -3.206, 7.958], [2.122, -9.438, 7.958], [-2.95, -9.438, 7.958], [3.192, -6.322, 7.958], [1.053, -12.554, 7.958], [0.673, -7.198, 8.277], [1.743, -4.082, 8.277], [4.676, -10.314, 8.277], [-0.397, -10.314, 8.277], [5.746, -7.198, 8.277], [3.606, -13.43, 8.277], [1.738, -7.567, 9.837], [2.81, -4.446, 9.84], [5.727, -10.68, 9.827], [0.673, -10.684, 9.866], [6.803, -7.56, 9.832], [4.664, -13.789, 9.842], [-0.78, -8.436, 10.179], [0.283, -5.322, 10.158], [3.21, -11.562, 10.186], [1.361, -2.204, 10.122], [4.287, -8.447, 10.148], [5.36, -5.321, 10.178], [1.701, -9.305, 10.614], [2.773, -6.175, 10.591], [5.694, -12.403, 10.6], [3.847, -3.063, 10.619], [6.774, -9.293, 10.583], [7.844, -6.172, 10.599], [-1.206, -6.532, 12.091], [-0.101, -3.437, 12.007], [2.811, -9.68, 12.082], [-2.255, -9.683, 12.028], [3.898, -6.577, 12.033], [1.727, -12.795, 12.128], [1.365, -7.399, 12.527], [2.397, -4.316, 12.525], [5.362, -10.53, 12.508], [0.241, -10.527, 12.636], [6.456, -7.49, 12.548], [4.293, -13.688, 12.572], [-1.212, -8.256, 12.672], [-0.154, -5.161, 12.685], [2.787, -11.415, 12.745], [0.953, -2.075, 12.565], [3.848, -8.278, 12.623], [4.925, -5.228, 12.71], [-0.027, -18.795, 14.667], [3.244, -15.454, 15.274], [3.322, -21.727, 14.752], [5.853, -17.974, 14.948], [5.448, -23.646, 15.438], [9.324, -19.521, 14.795], [3.787, -12.014, 14.997], [2.935, -18.537, 15.236], [6.029, -15.197, 14.799], [5.864, -20.883, 15.032], [8.727, -16.987, 15.527], [0.507, -16.018, 14.563], [2.227, -11.88, 17.425], [1.692, -17.434, 17.337], [4.782, -13.815, 17.211], [4.564, -19.593, 17.309], [7.204, -15.98, 17.44], [7.178, -21.77, 17.258], [1.781, -20.274, 17.286], [4.534, -16.778, 17.272], [4.294, -22.339, 17.45], [7.388, -18.968, 17.125], [7.016, -24.664, 17.437], [1.843, -14.632, 17.41], [0.321, -19.348, 19.62], [3.26, -15.713, 19.62], [2.989, -21.426, 19.62], [5.928, -17.79, 19.62], [5.658, -23.503, 19.62], [8.596, -19.868, 19.62], [3.395, -12.857, 19.62], [3.124, -18.569, 19.62], [6.063, -14.934, 19.62], [5.793, -20.647, 19.62], [8.732, -17.011, 19.62], [0.456, -16.492, 19.62], [2.061, -11.818, 21.945], [1.79, -17.531, 21.945], [4.729, -13.895, 21.945], [4.459, -19.608, 21.945], [7.398, -15.973, 21.945], [7.127, -21.685, 21.945], [1.655, -20.387, 21.945], [4.594, -16.752, 21.945], [4.323, -22.464, 21.945], [7.262, -18.829, 21.945], [6.992, -24.541, 21.945], [1.925, -14.674, 21.945]]}, "run_times": ["search of a film's placings with PET-MAD (120 atoms): 125 s on 16 vCPUs (AMD EPYC).", "r²SCAN+rVV10 relaxation of a slab, 5 runs (48 to 120 atoms): 28 to 442 s each on 16 vCPUs (AMD EPYC)."]}